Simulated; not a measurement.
{"film": "organosilicate glass (SiCOH) with CH₂ as a quarter of its bridges", "guest": "Ag", "charge": "+1", "method": "Plane-wave PAW DFT in our DFT code, at Γ, in fixed periodic cells with one added atom of the guest. Many starts were proposed by a learned potential, and r²SCAN found every structure here, with a cutoff of 330 eV, coarse grids and a held total spin. Energies are single points at those structures, with a free spin and the program's search for lower electronic states, in r²SCAN, r²SCAN+rVV10 and PBEsol at 570 eV, and in HSE06 and DD-PBE0 at 510 eV. (The cutoffs are smooth, and the program's warnings quote their upper ends, 10% higher.) Another method may prefer another site, spin or path than r²SCAN's. DD-PBE0 is PBE0 with 1/ε∞ of exact exchange, here 0.44. A full shell with a wide gap was tested for a magnetic state only in r²SCAN. There is no spin–orbit coupling, and no thermal or zero-point term. A cell's highest filled and lowest empty Kohn–Sham levels are given where they lie at the guest, shifted for its images, which can put them outside the gap.", "cells": "The film is modelled by 5 periodic cells, with no surface, which were chosen from 12 for a low energy and a wide gap. Each was built from chosen groups, with no dangling bond, by Wooten, Winer and Weaire's bond switching on our own rough springs, at a chosen 1.75 g/cm³, so its chemistry is assumed, and a deposited film has more defects. The learned potential PET-MAD-S 1.6 then relaxed each, with or without a brief anneal, and kept whichever of 50 or more local disturbances lowered it, and r²SCAN+rVV10 relaxed it to zero stress. This record uses 3 of them.", "check_against_measurements": "This film and charge haven't been checked. In the method's main check, which it missed, singly charged ions' barriers in SiO₂ and As₂Se₃ were about a quarter too low. Six looser comparisons were from 56% too low to 31% too high, and four disputed or doubtful measurements were missed by factors of 2 to 9.", "known_errors": "Cells' barriers scatter by a median 21% of their mean. A missed chain leaves a barrier too high, and a missed site too low. Searched twice as hard from another seed, 11 barriers under 2.8 eV moved by a mean of 7% (37% at worst). Higher ones are usually too high: 11 moved by a mean of 12% (39% at worst), mostly downwards. The RPA, at r²SCAN's structures, differed from 113 full shells' barriers by a mean of 4%, and VASP's r²SCAN from 14 barriers by 1%. In cells four times as large, 9 barriers at charge +1 moved by a mean of 1.4%, and 3 other saddles weren't found again. Real films have rarer and deeper traps, and other defects, than a few small cells do.", "film_alone": {"atoms_in_a_cell": {"Si": 32, "C": 16, "O": 48, "H": 32}, "density_g_per_cm3": 1.85, "r²SCAN_permittivity_at_Γ_as_a_median_of_three_cells": {"static": 3.51, "optical": 2.25}, "gap_at_Γ_eV": {"r²SCAN": 5.6, "r²SCAN+rVV10": 5.43, "PBEsol": 5.04, "HSE06": 6.34, "DD-PBE0": 8.67}}, "definitions": "A cell's barrier is the highest top on the lowest chain of hops found that takes the guest from its lowest site to a site at least 10 Å away, and counts from the lowest site. The search, in r²SCAN, pulled the guest from the low sites in many directions, ran elastic bands between some of them, converged the saddles that mattered, and relaxed to both sides of each. The other methods were run only at the first site and r²SCAN's one or two highest tops, so they can miss their own highest. It's that atom's own barrier, with no field and no other defect. The charge is the whole cell's, and the barrier has no correction for its images. The film's strain energy is that of its atoms as they stand, with the guest taken away, over the untouched film. Its lasting change compares the last site with the first, each emptied and relaxed. Two of the film's atoms count as bonded up to 0.33 Å over their covalent radii's sum, unless both are Si, Ge, B or P and they share two or more N, O or C neighbours. A bond is listed as broken or made only if their distance also changes by over 0.5 Å, and a metal's contacts with metals, Si or Ge aren't listed.", "this_charge's_mean_energy_over_the_stablest_at_mid-gap_eV": {"r²SCAN": 0.0, "HSE06": 0.0}, "mean_barrier_eV": {"r²SCAN": 0.74, "r²SCAN+rVV10": 0.76, "PBEsol": 0.66, "HSE06": 0.72, "DD-PBE0": 0.74}, "methods_spread_percent_of_r²SCAN's": 14, "methods_agree_on_the_cells'_order": true, "rates": {"about": "log₁₀ of the rate a second of such a move, from each method's mean barrier, with an assumed prefactor of 10¹³ a second, no field, and the film and the charge unchanged. An error of 0.2 eV is 1.5 powers of ten at 400 °C.", "100 °C": {"r²SCAN": 3.0, "r²SCAN+rVV10": 2.7, "PBEsol": 4.1, "HSE06": 3.3, "DD-PBE0": 3.0, "r²SCAN's_slowest_and_fastest_cells": [0.9, 5.6]}, "400 °C": {"r²SCAN": 7.5, "r²SCAN+rVV10": 7.3, "PBEsol": 8.1, "HSE06": 7.6, "DD-PBE0": 7.5, "r²SCAN's_slowest_and_fastest_cells": [6.3, 8.9]}}, "by_cell": {"cell 1": {"search": "60 pulls and 8 bands met 18 sites and 5 converged saddles, in 2,720 force calls, until nothing was left to try.", "barrier_eV": {"r²SCAN": 0.79, "r²SCAN+rVV10": 0.81, "PBEsol": 0.69, "HSE06": 0.72, "DD-PBE0": 0.77, "RPA on r²SCAN's orbitals, at Γ only, with a screening cutoff of 400 eV": 0.82}, "r²SCAN": {"lowest_site": {"film's_bonds_changed": "none", "neighbours_Å": "O 2.28, O 2.32, O 2.51", "guest's_Bader_charge_e": 0.71, "cell's_moment_μB": 0, "lowest_empty_level": {"over_the_film's_valence_edge_eV": 3.87, "share_on_the_guest": 0.4}, "film's_strain_energy_eV": 0.34, "atoms_within_3.6_Å_of_the_guest_xyz": "O 1.48 1.68 0.42; O -0.11 -2.00 1.16; H -1.76 1.66 -0.65; O -1.31 -0.86 -1.96; C -1.28 2.00 -1.58; H -0.37 2.53 -1.29; Si -0.94 0.57 -2.71; O 0.60 0.97 2.74; O 0.26 -2.79 -1.36; O 0.62 0.36 -3.11; Si 1.19 2.25 1.95; O -2.63 -1.40 1.26; Si 0.53 -3.19 0.18; Si -1.41 -1.98 2.18; O -2.86 1.17 1.61; Si -0.94 -2.40 -2.38; H 2.63 -2.26 0.95"}, "highest_top": {"distance_from_the_lowest_site_Å": 4.7, "film's_bonds_changed_since_then": "none", "neighbours_Å": "H 2.03, H 2.05, O 2.44, O 2.46", "guest's_Bader_charge_e": 0.72, "cell's_moment_μB": 0, "lowest_empty_level": {"over_the_film's_valence_edge_eV": 3.16, "share_on_the_guest": 0.39}, "film's_strain_energy_eV": 0.55, "atoms_within_3.6_Å_of_the_guest_xyz": "H 0.17 0.89 -1.81; H 0.43 0.35 1.97; O -2.31 0.45 0.66; O -0.32 -2.42 0.37; C -0.13 0.26 -2.65; C -0.34 0.26 2.76; O 0.45 2.74 -0.70; O 2.42 1.04 -1.17; O -1.88 -1.62 -1.58; Si -2.14 0.25 2.28; Si -0.85 -2.81 -1.14; Si -1.89 -0.31 -2.58; Si 2.06 2.59 -0.83; Si 0.98 -1.19 -3.12; O -2.90 0.76 -1.87; H -0.19 1.17 3.35"}, "hops": [{"top_eV": 0.79, "top_is": "a site with next to no barrier beside it", "neighbours_at_the_top_Å": "H 2.03, H 2.05, O 2.44, O 2.46", "next_site_eV": 0.39, "neighbours_there_Å": "H 2.33, O 2.37, O 2.39, O 2.60", "guest_moves_Å": 8.1, "film's_largest_move_Å": 0.3, "lesser_sites_passed": 1}, {"top_eV": 0.62, "top_is": "a site with next to no barrier beside it", "neighbours_at_the_top_Å": "H 2.23, O 2.37, O 2.54", "next_site_eV": 0.62, "neighbours_there_Å": "H 2.23, O 2.37, O 2.54", "guest_moves_Å": 2.5, "film's_largest_move_Å": 0.5}], "film's_bonds_changed_at_the_end": "none", "lasting_change_in_the_film_eV": 0.0}}, "cell 2": {"search": "223 pulls and 12 bands met 39 sites and 20 converged saddles, in 6,420 force calls, of which the last 3,585 gained little or nothing.", "barrier_eV": {"r²SCAN": 0.55, "r²SCAN+rVV10": 0.57, "PBEsol": 0.57, "HSE06": 0.59, "DD-PBE0": 0.57}, "r²SCAN": {"lowest_site": {"film's_bonds_changed": "none", "neighbours_Å": "O 2.42, O 2.46, O 2.60, O 2.71", "guest's_Bader_charge_e": 0.76, "cell's_moment_μB": 0, "lowest_empty_level": {"over_the_film's_valence_edge_eV": 2.88, "share_on_the_guest": 0.55}, "film's_strain_energy_eV": 0.33, "atoms_within_3.6_Å_of_the_guest_xyz": "O -1.30 1.61 1.26; O 1.49 1.17 -1.57; O 0.33 -0.99 -2.39; O -2.47 0.77 -0.82; H 1.16 -2.52 -0.04; Si 0.70 0.54 -2.90; O 3.07 -0.45 -0.21; O 1.02 2.22 2.06; Si -2.65 1.84 0.37; Si 3.04 1.00 -1.01; C 0.78 -3.28 -0.74; Si -0.51 2.58 2.33; H -0.24 -3.53 -0.42; C -0.84 1.59 -3.08; Si -2.44 0.91 -2.46"}, "highest_top": {"distance_from_the_lowest_site_Å": 4.6, "film's_bonds_changed_since_then": "none", "neighbours_Å": "H 2.22, O 2.49, O 2.53", "guest's_Bader_charge_e": 0.77, "cell's_moment_μB": 0, "lowest_empty_level": {"over_the_film's_valence_edge_eV": 1.99, "share_on_the_guest": 0.54}, "film's_strain_energy_eV": 0.28, "atoms_within_3.6_Å_of_the_guest_xyz": "H -1.29 0.26 1.79; O 0.70 -1.14 -2.10; O -0.63 -2.43 -0.33; H 2.91 -0.09 -0.03; H -0.93 2.05 1.86; C -1.33 1.19 2.41; Si -0.55 -2.22 -1.96; O -1.38 1.13 -2.54; O -1.91 -1.48 -2.41"}, "hops": [{"top_eV": 0.35, "neighbours_at_the_top_Å": "O 2.38, O 2.54", "next_site_eV": 0.17, "neighbours_there_Å": "H 2.33, O 2.41, O 2.43", "guest_moves_Å": 4.3, "film's_largest_move_Å": 0.3, "lesser_sites_passed": 1}, {"top_eV": 0.55, "neighbours_at_the_top_Å": "H 2.22, O 2.49, O 2.53", "next_site_eV": 0.05, "neighbours_there_Å": "O 2.21, O 2.21", "guest_moves_Å": 4.1, "film's_largest_move_Å": 0.2}, {"top_eV": 0.54, "top_is": "a site with next to no barrier beside it", "neighbours_at_the_top_Å": "H 1.87, O 2.22, O 2.59, O 2.67", "next_site_eV": 0.28, "neighbours_there_Å": "H 2.24, O 2.31, H 2.35, O 2.59", "guest_moves_Å": 4.7, "film's_largest_move_Å": 0.2, "lesser_sites_passed": 2}, {"top_eV": 0.38, "neighbours_at_the_top_Å": "O 2.16, O 2.31, O 2.56", "next_site_eV": 0.0, "neighbours_there_Å": "O 2.42, O 2.46, O 2.60, O 2.71", "guest_moves_Å": 2.9, "film's_largest_move_Å": 0.2}], "film's_bonds_changed_at_the_end": "none", "lasting_change_in_the_film_eV": 0.0}}, "cell 3": {"search": "189 pulls and 7 bands met 21 sites and 8 converged saddles, in 4,538 force calls, of which the last 3,724 gained little or nothing.", "barrier_eV": {"r²SCAN": 0.89, "r²SCAN+rVV10": 0.9, "PBEsol": 0.72, "HSE06": 0.86, "DD-PBE0": 0.9}, "r²SCAN": {"lowest_site": {"film's_bonds_changed": "none", "neighbours_Å": "O 2.37, O 2.44, O 2.48, O 2.60", "guest's_Bader_charge_e": 0.74, "cell's_moment_μB": 0, "lowest_empty_level": {"over_the_film's_valence_edge_eV": 3.55, "share_on_the_guest": 0.41}, "film's_strain_energy_eV": 0.31, "atoms_within_3.6_Å_of_the_guest_xyz": "O 0.74 -1.93 -1.16; O 1.18 1.50 -1.53; O -1.80 0.44 1.65; O 0.61 0.53 2.47; O -1.24 2.30 -1.06; H -0.61 -2.30 1.76; H -1.97 -1.96 -1.01; H 1.12 -2.50 1.49; Si -0.91 0.87 2.95; Si 0.04 2.59 -2.03; Si -0.05 -3.26 -0.45; C 0.15 -3.01 1.40; O 2.77 -0.67 1.77; Si 2.19 -1.91 -1.95; Si 2.68 1.02 -2.03"}, "highest_top": {"distance_from_the_lowest_site_Å": 7.5, "film's_bonds_changed_since_then": "none", "neighbours_Å": "H 2.12, O 2.28, O 2.58, O 2.69", "guest's_Bader_charge_e": 0.66, "cell's_moment_μB": 0, "lowest_empty_level": {"over_the_film's_valence_edge_eV": 3.54, "share_on_the_guest": 0.4}, "film's_strain_energy_eV": 0.65, "atoms_within_3.6_Å_of_the_guest_xyz": "H -1.78 -1.07 -0.45; O 0.35 1.98 -1.08; C -1.81 -1.29 0.64; H -1.99 -0.38 1.23; O 2.41 0.91 -0.05; O 0.80 -2.54 0.39; Si 1.88 1.48 -1.48; Si -0.52 -2.45 1.36; O 1.67 0.25 -2.47; Si -0.61 3.27 -0.76; O -0.07 -1.92 2.82; H -0.73 0.56 3.31; O 3.04 -1.40 1.12; O -2.09 2.83 -0.28; Si 2.42 -2.62 0.24; O -0.39 -1.07 -3.40; Si 3.45 0.17 0.98"}, "hops": [{"top_eV": 0.86, "neighbours_at_the_top_Å": "H 2.02, O 2.24, H 2.26, O 2.66, Si 2.73", "next_site_eV": 0.39, "neighbours_there_Å": "H 2.12, O 2.46, O 2.47, O 2.55, O 2.55, O 2.68", "guest_moves_Å": 4.0, "film's_largest_move_Å": 0.4}, {"top_eV": 0.69, "neighbours_at_the_top_Å": "O 2.35, O 2.37, O 2.46, O 2.55", "next_site_eV": 0.48, "neighbours_there_Å": "H 2.09, O 2.32, H 2.34, O 2.41, O 2.58", "guest_moves_Å": 2.6, "film's_largest_move_Å": 0.4}, {"top_eV": 0.67, "neighbours_at_the_top_Å": "H 1.87, O 2.37, O 2.42, O 2.53", "next_site_eV": 0.41, "neighbours_there_Å": "H 2.14, O 2.27, O 2.43, O 2.58", "guest_moves_Å": 2.2, "film's_largest_move_Å": 1.3}, {"top_eV": 0.89, "neighbours_at_the_top_Å": "H 2.12, O 2.28, O 2.58, O 2.69", "next_site_eV": 0.34, "neighbours_there_Å": "O 2.30, O 2.32", "guest_moves_Å": 6.3, "film's_largest_move_Å": 1.0, "lesser_sites_passed": 1}, {"top_eV": 0.47, "neighbours_at_the_top_Å": "O 2.30, O 2.51", "next_site_eV": 0.0, "neighbours_there_Å": "O 2.37, O 2.44, O 2.48, O 2.60", "guest_moves_Å": 3.2, "film's_largest_move_Å": 0.5}], "film's_bonds_changed_at_the_end": "none", "lasting_change_in_the_film_eV": 0.0}}}, "run_times": ["further relaxations at one charge, in r²SCAN at the searches' cutoff, in our DFT code, 3 runs (129 atoms): 52 to 70 s each on one H100.", "a stretch of the search for hops, in r²SCAN at the searches' cutoff, in our DFT code, 3 runs (129 atoms): 327 to 742 s each on one H100.", "single points in r²SCAN, with the search for lower states, in our DFT code, 8 runs (128 to 129 atoms): 118 to 459 s each on 8 vCPUs (AMD EPYC 9755, Intel Xeon 6975P-C).", "single points in r²SCAN, then r²SCAN+rVV10, then PBEsol, with the search for lower states, in our DFT code, 9 runs (129 atoms): 108 to 164 s each on 8 vCPUs (AMD EPYC 9755, Intel Xeon 6975P-C).", "single points in HSE06, then DD-PBE0, with the search for lower states, in our DFT code, 9 runs (129 atoms): 15 to 27 s each on one H100.", "relaxations of the film with the guest taken out, in r²SCAN at the searches' cutoff, in our DFT code, 3 runs (128 atoms): 151 to 183 s each on 4 vCPUs (AMD EPYC 9755).", "single point with r²SCAN, then the RPA, in our DFT code, 3 runs (129 atoms): 54 to 57 s each on one H100."]}